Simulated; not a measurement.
{"formula": "Ba2PbYbO6", "space_group": "P-1", "property": "effective masses", "method": {"name": "r²SCAN without spin–orbit coupling or phonons, as the bare bands' conductivity masses, averaged over each edge's carriers at 300 K", "program": "The DFT code and BoltzTraP2 26.3.1", "known_error": "We have no test on magnets or on bands as narrow as its holes', whose masses depend strongly on the functional, and whose real carriers often hop as small polarons."}, "notes": ["A carrier's mass is the harmonic mean over directions.", "The distance to the next band is the least at one k-point, among the states within 0.1 eV of the edge.", "Spin–orbit coupling on its heavy atoms can change the masses markedly.", "The moments are held in their order, which a real crystal may have lost at 300 K. Another order, even of nearly the same energy, can halve or double a heavy mass.", "The remaining notes are on the crystal's structure and ground state.", "The crystal's structure is within 0.1 Å of space group I4/m.", "r²SCAN binds trivalent Yb too weakly, by about 0.6 eV for each Yb atom beyond its usual error, and divalent YbCl₂ by 0.4, in our tests against measurement. It also puts Yb's filled 4f levels too high, which narrows the gap of a compound of divalent Yb or closes it.", "Beside the open 4f shell of trivalent Ce, Eu or Yb, the gap in r²SCAN usually opens at the 4f levels, and was 4 to 8 times too narrow in our tests on five oxides.", "r²SCAN can choose the wrong magnetic order, or give one to a crystal that really has none."], "caution": "Some of these results are doubtful; see the notes after them.", "values": {"electron_mass_mₑ": 1.8, "electron_masses_by_direction_mₑ": {"at 17° from the normal to the ac plane": 1.6, "at 28° from c": 1.6, "at 17° from a": 2.7}, "electron_density_of_states_mass_mₑ": 2.7, "effective_density_of_conduction_states_at_300_K_per_cm3": 1.1e+20, "distance_to_the_next_conduction_band_of_its_spin_eV": 0.16, "hole_mass_mₑ": 3.1, "hole_masses_by_direction_mₑ": {"at 2° from the normal to the ab plane": 2.0, "at 14° from a": 3.8, "at 14° from b": 4.6}, "hole_density_of_states_mass_mₑ": 3.5, "effective_density_of_valence_states_at_300_K_per_cm3": 1.6e+20, "distance_to_the_next_valence_band_of_its_spin_eV": 0.01}, "structure": {"cell": {"a": 6.012, "b": 6.015, "c": 6.043, "alpha": 60.21, "beta": 60.31, "gamma": 90}, "sites": [["Ba", "2i", 0.2494, 0.75, 0.5001], ["Pb", "1a", 0, 0, 0], ["Yb", "1e", 0.5, 0.5, 0], ["O", "2i", 0.2148, 0.2897, 0.9995], ["O", "2i", 0.2435, 0.252, 0.5031], ["O", "2i", 0.2933, 0.7891, 0.9923]], "relaxed_in": "r²SCAN", "starting_structure": "a guess, made by putting other elements into another crystal's structure, and relaxing or resizing it with learned potentials"}, "ground_state": {"method": "r²SCAN", "program": "dft", "energy_above_hull_meV_per_atom": 19, "magnetic_order": "antiferromagnetic", "kind_of_order_is_decided_in_this_method": false}, "notes_on_the_results": {"notes": ["HSE06 leaves no gap, so the real crystal may be a semimetal without these band edges.", "The magnetic cell is twice as large as the crystal's primitive cell. That folds the bands, so the next band can be the same one, brought from another wavevector.", "The remaining notes are on the crystal's structure and ground state.", "The crystal's relaxation began in space group R-3 with 10 atoms in the primitive cell, and didn't keep that symmetry.", "The magnetic order is undecided, since the states that were compared may fill their orbitals differently."]}, "run_times": {"this_property": ["r²SCAN single point with band energies, 6 runs (20 atoms, 108 k-points, spin-polarised): from 34 s (bands at 1 k-point) to 93 s (bands at 99 k-points) on 16 vCPUs (Intel Xeon), summing to 7.4 min.", "BoltzTraP2, band interpolation and Boltzmann transport (20 atoms, 22 bands, 612 irreducible k-points): 15 s on 4 vCPUs (AMD EPYC).", "Together these used 2.0 vCPU-hours."]}}